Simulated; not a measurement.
{"formula": "YNb(PO4)2(SO4)", "space_group": "Cc", "property": "refractive index and optical absorption", "method": {"name": "r²SCAN by independent particles, moved to HSE06's gap, without excitons, local fields, phonons or spin–orbit coupling", "program": "dft", "known_error": "In our tests on 54 crystals with direct gaps over 1.2 eV, it missed the refractive index measured below the gap by 3% on average, while Abbe numbers were about a quarter too high, and absorption near the edge was often only half the measured."}, "notes": ["The onsets share the error of HSE06's gap. In our tests on 35 oxides of early transition metals to which it gave over 4 eV, HSE06's gap was always wider than the measured one, mostly an edge of absorption, by 1.0 eV on average.", "Coordinates of k are in the reciprocal axes of the conventional cell.", "The remaining notes are on the crystal's structure and ground state.", "The gap in r²SCAN is typically 20 to 30% too narrow, by our tests."], "values": {"refractive_index_at_long_wavelengths": 1.69, "electronic_permittivity": 2.86, "refractive_index_at_589_nm": 1.73, "refractive_index_at_589_nm_by_polarisation": {"along b": 1.71, "at 3° from c": 1.72, "nearly perpendicular to the bc plane": 1.76}, "birefringence_at_long_wavelengths": 0.034, "birefringence_at_589_nm": 0.042, "abbe_number": 25, "onset_of_direct_absorption_at_1_per_μm_eV": 4.31, "onset_above_band_gap_eV": 0.28, "onset_of_direct_absorption_at_10_per_μm_eV": 4.49, "direct_absorption_at_589_nm_per_μm": 0, "efficiency_of_an_ideal_solar_cell_0.5_μm_thick_by_direct_absorption_percent": 0.0}, "structure": {"cell": {"a": 15.516, "b": 8.941, "c": 9.257, "beta": 124.94}, "sites": [["Y", "4a", -0.0037, 0.2493, -0.0095], ["Nb", "4a", 0.217, 0.2614, 0.6495], ["P", "4a", 0.1259, 0.4718, 0.8345], ["P", "4a", 0.4655, 0.3673, 0.8286], ["S", "4a", 0.2442, 0.0814, 0.3399], ["O", "4a", 0.0509, 0.4373, 0.1764], ["O", "4a", 0.0769, 0.3584, 0.8848], ["O", "4a", 0.0673, 0.2112, 0.4883], ["O", "4a", 0.1588, 0.1605, 0.1888], ["O", "4a", 0.2013, 0.4218, 0.4962], ["O", "4a", 0.2013, 0.3873, 0.798], ["O", "4a", 0.2312, 0.0834, 0.8046], ["O", "4a", 0.2432, 0.106, 0.498], ["O", "4a", 0.3437, 0.1262, 0.3714], ["O", "4a", 0.3686, 0.2798, 0.8005], ["O", "4a", 0.4606, 0.4735, 0.3739], ["O", "4a", 0.4617, 0.3515, 0.6648]], "relaxed_in": "r²SCAN", "starting_structure": "a calculated one from the Materials Project"}, "ground_state": {"method": "r²SCAN", "program": "dft", "energy_above_hull_meV_per_atom": 42, "magnetic_order": "none"}, "notes_on_the_results": {"notes": ["Every transition is moved up by 1.08 eV, which makes the least direct gap 4.04 eV, as in HSE06. That is also its band gap.", "The transition across r²SCAN's least direct gap, at the zone-boundary point k = (1, 0, 0), is weak: its Kane energy 2|p|²/m is 0.04 eV, as a mean over polarisations. The first transition at that point whose mean Kane energy is 1 eV or more lies 2.65 eV higher.", "Some polarisation reaches 1 per μm at 4.06 eV, and at 4.35 eV all of them do, a spread of 0.28 eV. The first polarisation lies at 8° from c and the last at 17° from c, 25° apart. In between, the strongest absorption falls back to 0.76 per μm, at 4.28 eV.", "Up to 11 eV, the mean ε₂, smoothed by 0.1 eV, has peaks of 2.5 at 5.2 eV, 1.3 at 6.7 eV and 2.0 at 9.8 eV."]}, "run_times": {"this_property": ["HSE06 single point with band energies (34 atoms, 3×3×3 k-mesh, bands at 6 k-points): 55 s on 32 vCPUs (AMD EPYC).", "r²SCAN single point with independent-particle optics (34 atoms, 36 k-points, 241 bands, k·p interpolation between the k-points): 37 s on 16 vCPUs (AMD EPYC).", "r²SCAN single point with independent-particle optics (34 atoms, 36 k-points, 1 k-point for the optics, 76 empty bands): 27 s on 16 vCPUs (AMD EPYC).", "Together these used 46 vCPU-minutes."]}}